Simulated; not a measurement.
{"formula": "Rb2KCrOF5", "space_group": "Fmm2", "property": "magnetic ground state among collinear orders", "method": {"name": "r²SCAN+U (U = 1 eV on Cr)", "program": "dft", "known_error": "On oxides and halides with a U in our tests, it told rightly whether a magnet has a net moment or is an antiferromagnet in 158 of 184, missed measured ordered moments by 0.3 μB on average, and gave an order to 10 of 11 that really have none. Its competing phases and elements may have used any of our builds. Put on one zero, their energies agreed within 0.13 meV per atom in nine of ten, but about one magnetic run in fifty ended in another state."}, "notes": ["The moments are spins alone, and a site's is that within a sphere whose radius is about 0.4 of its atom's shortest bond.", "In our tests on five chlorides and bromides, the gap in r²SCAN with a U was up to 1.5 eV too narrow. We have tested no fluoride, whose gap may be several eV too narrow.", "With a U, an order of the d orbitals can distort a crystal far more than it really does."], "caution": "Some of these results are doubtful; see the notes after them.", "values": {"magnetic_order": "ferromagnetic", "kind_of_order_is_decided_in_this_method": false, "net_moment_μB_per_formula_unit": 2.0, "magnetisation_T": 0.14, "site_moments_μB": {"Cr": 1.61, "O": -0.13}, "list_of_orders": [{"order": "spins opposed in all of the Cr–Cr pairs at 6.18 Å and half at 6.22 Å", "energy_meV_per_magnetic_atom": -0.1}, {"order": "parallel spins", "energy_meV_per_magnetic_atom": 0}, {"order": "spins opposed in half of the Cr–Cr pairs at 6.18 Å and half at 6.22 Å", "energy_meV_per_magnetic_atom": 0.1}, {"order": "spins opposed in none of the Cr–Cr pairs at 6.18 Å and all at 6.22 Å", "energy_meV_per_magnetic_atom": 0.1}]}, "structure": {"cell": {"a": 8.725, "b": 8.843, "c": 8.767}, "sites": [["Rb", "8b", 0.25, 0.25, 0], ["K", "4a", 0, 0, 0.2474], ["Cr", "4a", 0, 0, 0.7601], ["O", "4a", 0, 0, 0.9513], ["F", "4a", 0, 0, 0.5328], ["F", "8c", 0, 0.2163, 0.7479], ["F", "8d", 0.2141, 0, 0.7358]], "relaxed_in": "r²SCAN+U (U = 1 eV on Cr)", "starting_structure": "a calculated one from the Alexandria database"}, "ground_state": {"method": "r²SCAN+U", "program": "dft", "energy_above_hull_meV_per_atom": 74}, "notes_on_the_results": {"notes": ["By their coarse meshes of k-points, the list's energies can be several meV off.", "The lowest orders that were compared lie within 1 meV per magnetic atom of each other, so in this method the crystal would order only below about 10 K, if at all, unless other pairs of spins couple more strongly.", "The crystal's relaxation began in space group I4mm with 10 atoms in the primitive cell, and didn't keep that symmetry.", "The magnetic order is undecided, since the lowest states are too close to rank with confidence. One of them has opposed spins and no net moment, and the values are for another.", "No state is clearly lower than this one, of those found from six collinear starts. The list's distances and energies, per Cr, are from rougher runs with fewer k-points, on the structure relaxed from parallel spins. With the full k-points, and relaxed only where that promised a gain, the best other state lies 0.1 meV per Cr lower. That is so slight that parallel spins are shown by convention. The gap depends on the order: in r²SCAN+U and on the same k-points, another state, with opposed spins and no net moment, has a gap that is 0.07 eV wider. In the rougher runs, an opposed order at +0.3 meV per Cr has a gap in r²SCAN+U that is 0.14 eV wider than parallel spins'. The list leaves out the state without moments, which lies at +1367.", "The electrons with a U may settle in several states, and this is the lowest that a search found in this cell. The orbitals with a U have less symmetry than the starting structure, and the atoms were free to follow. A run that starts from free atoms' orbitals, with high parallel spins, ends instead in a metal. That lies 17 meV per atom above the lowest state that a search of the orbitals finds, with both on a starting guess that a learned potential had relaxed and DFT hadn't."]}}